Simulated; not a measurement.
{"formula": "LuCmSe3", "space_group": "Cmcm", "property": "band gap", "method": {"name": "HSE06, without phonons or spin–orbit coupling, but for the values that name the coupling", "program": "dft", "known_error": "We have no test on such magnets, and in our tests on four magnetic dioxides of actinides HSE06 missed the measured gap by 0.3 eV on average."}, "notes": ["Whether the gap is direct is judged in the zone of the magnetic cell, which is twice as large as the crystal's primitive cell and folds its bands.", "That is with the moments along c, and is only an estimate, since a magnet's band edges may be other states in the two methods.", "The remaining notes are on the crystal's structure and ground state.", "Nearly all the compounds of Cm from which the hull is built are copies of like elements' compounds, so a missing competing phase is likelier than usual.", "r²SCAN+rVV10 can choose the wrong magnetic order, or give one to a crystal that really has none."], "caution": "The crystal's structure or ground state is in some doubt; see the notes after the results.", "values": {"band_gap_eV": 1.16, "gap_type": "direct", "least_direct_gap_eV": 1.16, "band_gap_with_spin_orbit_eV": 1.09}, "structure": {"cell": {"a": 3.962, "b": 12.946, "c": 9.858}, "sites": [["Lu", "4a", 0, 0, 0], ["Cm", "4c", 0, 0.2508, 0.25], ["Se", "4c", 0, 0.9118, 0.25], ["Se", "8f", 0, 0.3558, 0.5639]], "relaxed_in": "r²SCAN+rVV10", "starting_structure": "a guess, made by putting other elements into another crystal's structure, with its cell estimated from like compounds, by learned potentials and a fit to DFT's volumes"}, "ground_state": {"method": "r²SCAN+rVV10", "program": "dft", "energy_above_hull_meV_per_atom": 0, "band_gap_eV": 0.8, "band_gap_with_spin_orbit_eV": 0.72, "magnetic_order": "antiferromagnetic", "kind_of_order_is_decided_in_this_method": false}, "notes_on_the_results": {"notes": ["The gap with spin–orbit coupling is HSE06's, less the 0.07 eV that the coupling takes from the gap in r²SCAN+rVV10 on this structure.", "The coupling changes the ground state's gap by at most a third, and on average narrows its direct gaps by under a third of the least one, so the bands are taken not to be inverted by it.", "The remaining notes are on the crystal's structure and ground state.", "The magnetic order is undecided, since the lowest states are too close to rank with confidence.", "The gap depends on the order: in r²SCAN+rVV10 and on the same k-points, another state, with a net moment of 7.0 μB per formula unit, has a gap that is 0.09 eV narrower.", "The ground state's band edges weren't searched for again with spin–orbit coupling, so its gap with that may be too wide."]}, "run_times": {"this_property": ["HSE06 single point with band energies, 2 runs (20 atoms, 24 k-points, bands at 2 k-points, spin-polarised): 9.1 to 11 min each on 32 vCPUs (Intel Xeon).", "PBEsol+U single point, 2 runs (20 atoms, 6 k-points, spin-polarised): 34 to 36 s each on 4 vCPUs (Intel Xeon).", "PBEsol+U search for the lowest filling of the orbitals (20 atoms, 6 k-points, spin-polarised, light settings): 42 s on 4 vCPUs (Intel Xeon).", "Together these used 11 vCPU-hours."]}}